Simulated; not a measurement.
{"formula": "Pd5Se", "space_group": "C2/m", "property": "electric field gradients and quadrupole couplings", "method": {"name": "r²SCAN", "program": "dft", "known_error": "In our tests on 74 crystals, 83 quadrupole couplings of various elements lay typically 10% from the measured ones, and within 25% four times in five, though small ones can be far off."}, "notes": ["The gradients are for atoms at rest. Vzz is the tensor's principal value of largest size. A site's number counts its element's sites in the structure's order."], "caution": "Some of these results are doubtful; see the notes after them.", "values": {"sites": {"Pd1": {"Vzz_1e21_V_per_m2": null}, "Pd2": {"Vzz_1e21_V_per_m2": null}, "Pd3": {"Vzz_1e21_V_per_m2": null}, "Se": {"Vzz_1e21_V_per_m2": -4.79, "asymmetry": 0.17, "Vzz_axis": "along a"}}}, "structure": {"cell": {"a": 9.22, "b": 4.381, "c": 5.435, "beta": 122.8}, "sites": [["Pd", "2a", 0, 0, 0], ["Pd", "4i", 0.3076, 0, 0.6737], ["Pd", "4i", 0.3586, 0, 0.2065], ["Se", "2c", 0, 0, 0.5]], "relaxed_in": "r²SCAN", "starting_structure": "a calculated one from the Alexandria database"}, "ground_state": {"method": "r²SCAN", "program": "dft", "energy_above_hull_meV_per_atom": 48, "magnetic_order": "none"}, "notes_on_the_results": {"notes": ["In 10²¹ V/m², Vzz comes out as +7.12 (asymmetry 0.00) at Pd1, +5.28 (asymmetry 0.27) at Pd2 and −4.66 (asymmetry 0.75) at Pd3. That isn't given as a value, since it's what is left of large parts that cancel, on which our codes have disagreed.", "By Löwdin's projections, Se's p orbital along the axis of Vzz holds 1.37 electrons, and the two across it 1.36 each on average. These counts move charge from anions to cations, so they compare only between sites with like neighbours, and to about 0.03 electron. In our tests an imbalance of under 0.2 electron followed the gradient poorly."]}, "run_times": {"this_property": ["r²SCAN single point with electric field gradients, 2 runs (6 atoms): 13 s (2,048 k-points) and 25 s (4,500 k-points) on 16 vCPUs (AMD EPYC).", "r²SCAN single point (6 atoms, 972 k-points): 40 s on 4 vCPUs (AMD EPYC).", "Together these used 13 vCPU-minutes."]}}